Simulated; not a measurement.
{"formula": "Hf2NbRu3", "space_group": "P4/mmm", "property": "Bader charges", "method": {"name": "r²SCAN, with Bader's analysis of the density", "program": "our DFT code", "known_error": "In our tests on over 100 crystals, our DFT code's and VASP's mean charges of an element differed by 0.01 e in the median, and by about 0.3 e at most, in perchlorates, where our DFT code's match a calculation with all the electrons."}, "notes": ["Sites are numbered by element in the order of the structure's list, and are given only where an element's atoms differ by 0.05 e or more.", "A Bader charge is not an oxidation state: in a salt it's usually smaller, and in an alloy it also counts how the atoms share the space.", "Our own script averages the atoms' charges, and gives any maximum of the density on a bond between two like atoms of a non-metal or metalloid to those atoms.", "Electrons between the atoms, as in an electride, count as an atom's unless the density has a maximum there.", "The values leave out spin–orbit coupling."], "values": {"mean_charges_e": {"Hf": 1.57, "Nb": 1.13, "Ru": -1.42}, "charges_of_unlike_sites_e": {"Ru1": -1.56, "Ru2": -1.35}, "mean_basin_volumes_Å3": {"Hf": 12.7, "Nb": 13.7, "Ru": 19.9}}, "structure": {"cell": {"a": 3.203, "c": 9.622}, "sites": [["Hf", "2g", 0, 0, 0.3316], ["Nb", "1a", 0, 0, 0], ["Ru", "1d", 0.5, 0.5, 0.5], ["Ru", "2h", 0.5, 0.5, 0.1633]], "relaxed_in": "r²SCAN", "starting_structure": "a calculated one from the Alexandria database"}, "ground_state": {"method": "r²SCAN", "program": "our DFT code", "energy_above_hull_meV_per_atom": 34, "magnetic_order": "none"}, "run_times": {"this_property": ["Our DFT code, r²SCAN single point with Bader charges (6 atoms, 864 k-points): 19 s on 4 vCPUs (AMD EPYC)."]}}